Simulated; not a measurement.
{"formula": "Ti6TaAl5", "space_group": "Cmmm", "property": "orbital make-up of the electronic states", "method": {"name": "r²SCAN, with Löwdin's projections of the states", "program": "our DFT code", "known_error": "In our tests on 61 crystals, our DFT code and VASP agreed within 0.05 eV on a centre and 1 point on a share nine times in ten, but another choice of orbitals often changes a share by 10 to 60% of itself, and typically moves a centre by 0.1 eV, or by 0.3 for an early metal's d and 0.7 for a metal's p."}, "notes": ["Our DFT code projects the states on free atoms' orbitals, made orthogonal by Löwdin's method, and our own script averages over energy, so counts and shares are approximate.", "A shell's centre is the mean energy of the middle 80% of its filled states, over all its element's atoms, and its marks are the means around their 10% and 90% points. Its count includes its share of the bonds, so a formally empty shell has one too.", "Energies are from the Fermi level, and states are counted down to −17 eV. A shell may have gaps between its marks, so its centre is a mean and needn't be a level. Weight in a distant band can pull a mark far out, and the centre too.", "Densities of states are of both spins, and are converged to about 5%, except beside narrow peaks and in dips. Those at the Fermi level are averaged over about 0.1 eV, so beside a steep edge they take in its tail.", "The rest of the states lies in shells that aren't named, such as most elements' outer s, or in no orbital, as between the atoms. Most metals' empty p shells aren't projected on, so their neighbours' counts and shares take in part of that weight.", "These states are calculated without spin–orbit coupling, which would split Ta 5d."], "values": {"filled_shells": {"Ti 3d": {"electrons_per_atom": 3.0, "centre_eV": -1.72, "lower_mark_eV": -4.2, "upper_mark_eV": -0.4}, "Ta 5d": {"electrons_per_atom": 4.2, "centre_eV": -1.73, "lower_mark_eV": -4.1, "upper_mark_eV": -0.8}, "Al 3p": {"electrons_per_atom": 2.4, "centre_eV": -3.01, "lower_mark_eV": -6.2, "upper_mark_eV": -1.2}}, "states_at_the_fermi_level_per_eV_per_atom": 0.79, "mean_states_per_eV_per_atom_in_ranges_from_the_fermi_level": {"−1.5 to 0 eV": 0.77, "−0.3 to 0 eV": 0.53, "0 to 0.3 eV": 1.01, "0 to 1.5 eV": 1.27}, "shares_at_the_fermi_level_percent": {"Ti 3d": 81, "Al 3p": 7, "Ta 5d": 5, "the rest": 8}, "states_at_the_fermi_level_per_eV_per_atom_of_its_element": {"Ti 3d": 1.27, "Ta 5d": 0.45, "Al 3p": 0.12}}, "structure": {"cell": {"a": 4.514, "b": 13.614, "c": 6.354}, "sites": [["Ti", "4k", 0, 0, 0.264], ["Ti", "8n", 0, 0.3313, 0.2413], ["Ta", "2b", 0.5, 0, 0], ["Al", "2c", 0.5, 0, 0.5], ["Al", "4i", 0, 0.1529, 0], ["Al", "4j", 0, 0.1709, 0.5]], "relaxed_in": "r²SCAN", "starting_structure": "a calculated one from the Alexandria database"}, "ground_state": {"method": "r²SCAN", "program": "our DFT code", "energy_above_hull_meV_per_atom": 47, "magnetic_order": "none"}, "notes_on_the_results": {"notes": ["Within 1.5 eV of the Fermi level the density of states, per eV and atom and averaged over about 0.1 eV, is highest (1.67) at +0.75 eV. Within 1.5 eV of the Fermi level it is lowest (0.37) at −0.40 eV."]}, "run_times": {"this_property": ["Our DFT code, r²SCAN single point with density of states (12 atoms, 384 k-points, 2,475-point k-mesh for the density of states): 22 s on 16 vCPUs (AMD EPYC)."]}}